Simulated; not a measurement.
{"formula": "CuFeCl4", "space_group": "P-42c", "property": "band gap", "method": {"name": "HSE06, without phonons or spin–orbit coupling", "program": "dft", "known_error": "In our tests on 44 magnetic insulators of 3d metals, HSE06 missed the measured gap, mostly an edge of absorption, by 0.7 eV on average, and was usually too wide."}, "notes": ["Whether the gap is direct is judged in the zone of the magnetic cell, which is 4 times as large as the crystal's primitive cell and folds its bands.", "The remaining notes are on the crystal's structure and ground state.", "r²SCAN binds monovalent Cu in halides too weakly against divalent Cu and the metal, by 0.3 to 0.5 eV for each Cu atom in our tests against measurement. So it makes the real CuCl, CuBr and CuI unstable, and halides with less Cu too stable.", "r²SCAN+U+rVV10 can choose the wrong magnetic order, or give one to a crystal that really has none."], "values": {"band_gap_eV": 1.96, "gap_type": "direct", "least_direct_gap_eV": 1.96, "sizes_of_the_largest_moments_within_atomic_spheres_μB": {"Fe": 3.91, "Cl": 0.14, "Cu": 0.12}}, "structure": {"cell": {"a": 5.252, "c": 10.205}, "sites": [["Cu", "2e", 0, 0, 0], ["Fe", "2b", 0.5, 0, 0.25], ["Cl", "8n", 0.2504, 0.2573, 0.6257]], "relaxed_in": "r²SCAN+U+rVV10 (U = 2.5 eV on Fe)", "starting_structure": "a calculated one from the Alexandria database"}, "ground_state": {"method": "r²SCAN+U+rVV10", "program": "dft", "energy_above_hull_meV_per_atom": 72, "band_gap_eV": 1.04, "magnetic_order": "antiferromagnetic"}, "run_times": {"this_property": ["HSE06 single point with band energies (48 atoms, 4 k-points, bands at 3 k-points, spin-polarised): 71 s on 32 vCPUs (Intel Xeon)."]}}